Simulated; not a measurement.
{"formula": "Y3ScMg12", "space_group": "P4/mmm", "property": "optical response and colour of a metal", "method": {"name": "r²SCAN", "program": "dft", "known_error": "In our tests on 21 metals, its reflectance near 633 nm missed the measured one by 4 percentage points in the median, but by 19 to 28 in copper, TiN and AuAl₂, and in an earlier test by 38 in VN."}, "notes": ["The spectrum is that of independent particles, without local fields or spin–orbit coupling. The free electrons' damping isn't calculated, but taken as 0.1 eV. The transitions between bands are smeared by 0.1 eV, and their lifetimes, which would smooth peaks and dips, are left out.", "A reflectance is a flat surface's at normal incidence, and the colour is that of its mirror reflection in daylight. They and ε are means over polarisations. The film is free-standing and has that mean ε, and the sunlight is AM1.5G. The sphere is far smaller than the wavelength, and a value for a range is a mean over photon energy. The dip is the lowest clear local minimum from 390 to 750 nm, and its place is only rough.", "The lowest plasmon is taken as the first energy at which ε₁ rises through zero with an ε₂ under 2, or under 5 if that zero is sharp. The strongest peak of energy loss can lie far higher. Over 8 eV ε₁ often grazes zero, so the plasmon can be many eV wide, and another zero could have counted. Its energy hasn't been tested against measurement."], "values": {"unscreened_plasma_energy_of_free_electrons_eV": 4.43, "polarisation_of_plasmon_and_onset": "none, as they are those of the mean ε", "lowest_plasmon_eV": 11.29, "interband_onset_eV": null, "reflectance_percent": {"450 nm": 47, "550 nm": 52, "633 nm": 57, "650 nm": 59}, "permittivity_at_633_nm": {"ε1": -5.3, "ε2": 10}, "dip_in_reflectance": {"wavelength_nm": 490, "reflectance_percent": 46}, "interband_ε2": {"0.5 eV": 67, "0.75 eV": 48, "1 eV": 27, "1.25 eV": 17, "1.5 eV": 12, "2 eV": 9.9, "3 eV": 11, "5 eV": 4.6}, "plasmonic_quality_−ε1/ε2_at_633_nm": 0.53, "colour_CIELAB": {"L*": 77, "a*": 4, "b*": 5, "C*": 6}, "sunlight_absorbed_by_an_opaque_piece_percent": 35, "daylight_through_a_10_nm_film_percent": 40, "width_of_hyperbolic_range_eV": 0.0, "absorption_of_a_small_sphere_in_water_um2_per_um3": {"400 to 700 nm": 24, "700 to 1350 nm": 6.1}, "mean_interband_ε2_from_800_to_2500_nm": 32}, "structure": {"cell": {"a": 4.739, "c": 17.623}, "sites": [["Y", "1a", 0, 0, 0], ["Y", "2g", 0, 0, 0.2583], ["Sc", "1b", 0, 0, 0.5], ["Mg", "1c", 0.5, 0.5, 0], ["Mg", "1d", 0.5, 0.5, 0.5], ["Mg", "2h", 0.5, 0.5, 0.2591], ["Mg", "4i", 0, 0.5, 0.1293], ["Mg", "4i", 0, 0.5, 0.3844]], "relaxed_in": "r²SCAN", "starting_structure": "a calculated one from the Alexandria database"}, "ground_state": {"method": "r²SCAN", "program": "dft", "energy_above_hull_meV_per_atom": 25, "magnetic_order": "none"}, "notes_on_the_results": {"notes": ["With the transitions between bands, the lowest plasmon lies at 11.29 eV, where the mean ε₁ rises through zero and ε₂, with the free electrons' part, is 0.12.", "The mean ε₂ of the transitions between bands is already over 1 at 0.3 eV, the lowest energy that is looked at, so no onset is given. A clear window, in which it stays under 1 just above the plasmon, is looked for only where the plasmon lies under 5 eV.", "At 633 nm, by axis, ε is −4.0 + 11i across c and −8.1 + 8.3i along c. Depending on the polarisation, it reflects 53% across c and 65% along c, a contrast of 13 points by the unrounded values.", "The absorption of a small sphere of it in water has no strong, clear peak between 0.5 and 5 eV, but rises to 116 μm² per μm³ by 5 eV. The sphere's plasmon needs ε₁ near −3.5 and a small ε₂."]}, "run_times": {"this_property": ["r²SCAN single point with independent-particle optics (16 atoms, 243 k-points, 215 bands, k·p interpolation between the k-points): 2.3 min on 4 vCPUs (AMD EPYC)."]}}